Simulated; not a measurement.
{"formula": "MgAgAs", "space_group": "Pnma", "property": "Bader charges", "method": {"name": "r²SCAN, with Bader's analysis of the density", "program": "our DFT code", "known_error": "In our tests on over 100 crystals, our DFT code's and VASP's mean charges of an element differed by 0.01 e in the median, and by about 0.3 e at most, in perchlorates, where our DFT code's match a calculation with all the electrons."}, "notes": ["A Bader charge is not an oxidation state: in a salt it's usually smaller, and in an alloy it also counts how the atoms share the space.", "Our own script averages the atoms' charges, and gives any maximum of the density on a bond between two like atoms of a non-metal or metalloid to those atoms.", "Electrons between the atoms, as in an electride, count as an atom's unless the density has a maximum there."], "caution": "The crystal's structure or ground state is in some doubt; see the notes after the results.", "structure": {"cell": {"a": 7.028, "b": 4.083, "c": 7.948}, "sites": [["Mg", "4c", 0.049, 0.25, 0.1785], ["Ag", "4c", 0.1221, 0.25, 0.5576], ["As", "4c", 0.2257, 0.25, 0.8745]], "relaxed_in": "r²SCAN", "starting_structure": "a calculated one from the Open Quantum Materials Database"}, "values": {"mean_charges_e": {"Mg": 1.64, "Ag": -0.13, "As": -1.52}, "mean_basin_volumes_Å3": {"Mg": 6.7, "Ag": 20.1, "As": 30.2}}, "ground_state": {"method": "r²SCAN", "program": "our DFT code", "energy_above_hull_meV_per_atom": 100, "magnetic_order": "none"}, "notes_on_the_results": {"notes": ["The remaining notes are on the crystal's structure and ground state.", "The ground state's bands, in r²SCAN, touch or overlap only slightly, and that functional can close a real gap."]}, "run_times": {"this_property": ["Our DFT code, r²SCAN single point with Bader charges (12 atoms, 400 k-points): 12 s on 16 vCPUs (AMD EPYC)."]}}